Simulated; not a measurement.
{"formula": "CuO", "space_group": "P4_2/mmc", "property": "effective masses", "method": {"name": "r²SCAN without spin–orbit coupling or phonons, as the bare bands' conductivity masses, averaged over each edge's carriers at 300 K", "program": "The DFT code and BoltzTraP2 26.3.1", "known_error": "We have no test on magnets, whose masses depend strongly on the functional."}, "notes": ["A carrier's mass is the harmonic mean over directions.", "The distance to the next band is the least at one k-point, among the states within 0.1 eV of the edge.", "The moments are held in their order, which a real crystal may have lost at 300 K. Another order, even of nearly the same energy, can halve or double a heavy mass.", "The remaining notes are on the crystal's structure and ground state.", "r²SCAN binds monovalent Cu in oxides too weakly against divalent Cu and the metal, by about 0.1 eV for each Cu atom in our test against measurement. So it makes Cu₂O unstable against CuO and Cu, though the real one is stable.", "r²SCAN can choose the wrong magnetic order, or give one to a crystal that really has none."], "caution": "Some of these results are doubtful; see the notes after them.", "structure": {"cell": {"a": 2.894, "c": 5.141}, "sites": [["Cu", "2c", 0, 0.5, 0], ["O", "2e", 0, 0, 0.25]], "relaxed_in": "r²SCAN", "starting_structure": "a calculated one from the Alexandria database"}, "values": {"electron_mass_mₑ": 1.4, "electron_masses_by_direction_mₑ": {"in the ab plane": 1.4, "along c": 1.4}, "electron_density_of_states_mass_mₑ": 3.3, "effective_density_of_conduction_states_at_300_K_per_cm3": 1.5e+20, "distance_to_the_next_conduction_band_of_its_spin_eV": 0.75, "hole_mass_mₑ": 1.5, "hole_masses_by_direction_mₑ": {"in the ab plane": 1.7, "along c": 1.2}, "hole_density_of_states_mass_mₑ": 2.7, "effective_density_of_valence_states_at_300_K_per_cm3": 1.1e+20, "distance_to_the_next_valence_band_of_its_spin_eV": 0.3}, "measured": ["Measured on CuO (monoclinic, C2/c): hole mass 0.5 m_e (polycrystal, 4.2 K, polaron mass, photoexcited holes, 35 GHz, cyclotron resonance)."], "ground_state": {"method": "r²SCAN", "program": "dft", "energy_above_hull_meV_per_atom": 9, "magnetic_order": "antiferromagnetic"}, "notes_on_the_results": {"notes": ["The gap of these bands, 0.40 eV, is well under HSE06's, 2.71, but HSE06 can overstate the gaps of such compounds, so either may be the nearer.", "The magnetic cell is twice as large as the crystal's primitive cell. That folds the bands, so the next band can be the same one, brought from another wavevector.", "The remaining notes are on the crystal's structure and ground state.", "The crystal's relaxation began in space group Cccm with 4 atoms in the primitive cell, and ended within 0.03 Å of the higher symmetry of space group P4_2/mmc.", "The crystal lies 9 meV per atom above another structure of this formula, one from the Materials Project in space group C2/c. That structure was calculated in its measured magnetic order, which our search of orders doesn't reach.", "Without a U, the gap in r²SCAN of a compound with moments on an open d shell can be several times too narrow."]}, "run_times": {"this_property": ["r²SCAN single point with band energies, 5 runs (8 atoms, 512 k-points, spin-polarised): from 12 s (bands at 110 k-points) to 19 s (bands at 320 k-points) on 16 vCPUs (AMD EPYC), summing to 78 s.", "BoltzTraP2, band interpolation and Boltzmann transport (8 atoms, 6 bands, 587 irreducible k-points): 12 s on 4 vCPUs (AMD EPYC).", "Together these used 22 vCPU-minutes."]}}